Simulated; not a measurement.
{"formula": "Sc3OsO", "space_group": "Cmcm", "property": "optical response and colour of a metal", "method": {"name": "r²SCAN", "program": "dft", "known_error": "In our tests on 21 metals, its reflectance near 633 nm missed the measured one by 4 percentage points in the median, but by 19 to 28 in copper, TiN and AuAl₂, and in an earlier test by 38 in VN."}, "notes": ["The spectrum is that of independent particles, without local fields or spin–orbit coupling. The free electrons' damping isn't calculated, but taken as 0.1 eV. The transitions between bands are smeared by 0.1 eV, and their lifetimes, which would smooth peaks and dips, are left out.", "A reflectance is a flat surface's at normal incidence, and the colour is that of its mirror reflection in daylight. They and ε are means over polarisations. The film is free-standing and has that mean ε, and the sunlight is AM1.5G. The sphere is far smaller than the wavelength, and a value for a range is a mean over photon energy. The dip is the lowest clear local minimum from 390 to 750 nm, and its place is only rough.", "The lowest plasmon is taken as the first energy at which ε₁ rises through zero with an ε₂ under 2, or under 5 if that zero is sharp. The strongest peak of energy loss can lie far higher. Over 8 eV ε₁ often grazes zero, so the plasmon can be many eV wide, and another zero could have counted. Its energy hasn't been tested against measurement."], "structure": {"cell": {"a": 3.301, "b": 11.632, "c": 8.346}, "sites": [["Sc", "4c", 0, 0.0517, 0.25], ["Sc", "8f", 0, 0.3644, 0.0552], ["Os", "4c", 0, 0.7352, 0.25], ["O", "4a", 0, 0, 0]], "relaxed_in": "r²SCAN", "starting_structure": "a calculated one from the Alexandria database"}, "values": {"unscreened_plasma_energy_of_free_electrons_eV": 2.47, "least_unscreened_plasma_energy_over_polarisations_eV": 1.7, "polarisation_of_plasmon_and_onset": "along c", "lowest_plasmon_eV": 13.12, "interband_onset_eV": null, "reflectance_percent": {"450 nm": 49, "550 nm": 45, "633 nm": 45, "650 nm": 46}, "permittivity_at_633_nm": {"ε1": 8.1, "ε2": 16}, "dip_in_reflectance": {"wavelength_nm": 400, "reflectance_percent": 43}, "interband_ε2": {"0.5 eV": 32, "0.75 eV": 29, "1 eV": 21, "1.25 eV": 17, "1.5 eV": 16, "2 eV": 16, "3 eV": 13, "5 eV": 9.3}, "colour_CIELAB": {"L*": 73, "a*": 0, "b*": -3, "C*": 3}, "sunlight_absorbed_by_an_opaque_piece_percent": 52, "daylight_through_a_10_nm_film_percent": 27, "width_of_hyperbolic_range_eV": 0.0, "absorption_of_a_small_sphere_in_water_um2_per_um3": {"400 to 700 nm": 12, "700 to 1350 nm": 5.5}, "mean_interband_ε2_from_800_to_2500_nm": 23}, "ground_state": {"method": "r²SCAN", "program": "dft", "energy_above_hull_meV_per_atom": 35, "magnetic_order": "none"}, "notes_on_the_results": {"notes": ["The free electrons' plasma energy is 2.47 eV (2.0 along a, 1.7 along b and 3.4 along c). The plasmon is given for light polarised along c, where the crystal conducts best. That polarisation's ε₁ first rises through zero at 0.90 eV, but with an ε₂ of 21 that is too damped to count as a plasmon. The lowest zero that is sharp, or has little loss, is the plasmon at 13.12 eV.", "For light polarised along c, the ε₂ of the transitions between bands is already over 1 at 0.3 eV, the lowest energy that is looked at, so no onset is given. A clear window, in which it stays under 1 just above the plasmon, is looked for only where the plasmon lies under 5 eV.", "At 633 nm, depending on the polarisation, it reflects 50% along a, 42% along b and 45% along c, a contrast of 7 points by the unrounded values.", "The absorption of a small sphere of it in water has no strong, clear peak between 0.5 and 5 eV, but rises to 55 μm² per μm³ by 5 eV. The sphere's plasmon needs ε₁ near −3.5 and a small ε₂.", "From 3.32 eV to 4.16 eV, ε₁ is negative for one polarisation and positive for another, and that is the widest of several such stretches. But to count as hyperbolic it has to be larger in size than ε₂ in both, and no such range is 0.05 eV wide. Within that stretch it comes nearest at 3.82 eV, where ε is −0.56 + 9.2i along a, 1.7 + 13i along b and −1.9 + 14i along c."]}, "run_times": {"this_property": ["r²SCAN single point with independent-particle optics (10 atoms, 432 k-points, 216-point k-mesh for the optics, 145 bands, k·p interpolation between the k-points): 67 s on 4 vCPUs (AMD EPYC)."]}}